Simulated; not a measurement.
{"formula": "Mn2IrO6", "space_group": "Pnnm", "property": "relaxed structure and formation energy", "method": {"name": "r²SCAN+U (U = 1.7 eV on Mn)", "program": "The DFT code, and the DFT code for spin–orbit coupling, in r²SCAN's locally collinear form", "known_error": "On oxides and halides with a U in our tests, it missed measured formation enthalpies by 0.03 eV per atom and volumes by 1% on average. Its competing phases and elements may have used any of our builds. Put on one zero, their energies agreed within 0.13 meV per atom in nine of ten, but about one magnetic run in fifty ended in another state."}, "notes": ["A learned potential took the relaxation's first steps, and DFT finished it. No distortion of lower symmetry was looked for, except any that an order of spins or orbitals brings, so the crystal may be unstable against one.", "The hull is built from a list of measured and predicted phases of these elements, in the same method. Most of those were relaxed by a learned potential and then loosely by DFT, which in a few left the potential's cell as it was.", "The energies of the metals with a U, and of O₂, F₂ and Cl₂, each have a shift that is fitted to measured formation enthalpies.", "A label such as O1 counts that element's sites, in the structure's order.", "The formation energy is relative to Mn's fitted energy, fcc Ir and O₂'s fitted energy.", "Our list of phases has no other structure of this formula, so none was compared.", "The magnetic orders were compared without spin–orbit coupling, which is strong on Ir, and can change which is lowest.", "r²SCAN+U can choose the wrong magnetic order, or give one to a crystal that really has none."], "caution": "Some of these results are doubtful; see the notes after them.", "structure": {"cell": {"a": 4.366, "b": 5.07, "c": 8.321}, "sites": [["Mn", "4e", 0, 0, 0.1806], ["Ir", "2c", 0, 0.5, 0], ["O", "4g", 0.2152, 0.1535, 0], ["O", "8h", 0.2367, 0.6783, 0.1674]], "relaxed_in": "r²SCAN+U (U = 1.7 eV on Mn)", "before_relaxation": {"source": "a calculated one from the Alexandria database", "space_group": "Pnnm", "cell": {"a": 4.518, "b": 5.174, "c": 8.494}, "sites": [["Mn", "4e", 0, 0, 0.1835], ["Ir", "2c", 0, 0.5, 0], ["O", "4g", 0.2094, 0.1598, 0], ["O", "8h", 0.232, 0.6742, 0.1655]]}}, "values": {"formation_energy_eV_per_atom": -1.499, "energy_above_hull_meV_per_atom": 74, "band_gap_eV": 0.0, "states_at_fermi_level_per_eV_per_atom": 0.04, "unenhanced_sommerfeld_coefficient_mJ_per_K2_per_mol_of_atoms": 0.1, "density_g_per_cm3": 7.18, "volume_Å3_per_atom": 10.23, "magnetic_order": "ferrimagnetic", "kind_of_order_is_decided_in_this_method": true, "net_moment_μB_per_formula_unit": 5.0, "formation_energy_with_spin_orbit_eV_per_atom": -1.506, "band_gap_with_spin_orbit_eV": 0.0, "states_at_fermi_level_with_spin_orbit_per_eV_per_atom": null, "dimensions_of_bonding": 3, "is_polar": false, "nearest_neighbours_Å": {"Mn–O": 1.93, "Ir–O": 1.96}, "neighbours": {"Mn": "6 O (4 at 1.93 and 2 at 1.94 Å) [MnO₆ octahedron, angles 78 to 98°]", "Ir": "6 O (4 at 1.96 and 2 at 1.99 Å) [IrO₆ octahedron, angles 81 to 99°]", "O1": "2 Mn at 1.94 Å and 1 Ir at 1.99 Å", "O2": "2 Mn at 1.93 Å and 1 Ir at 1.96 Å"}, "shortest_distances_of_other_pairs_Å": {"Mn–Ir": 2.95, "Mn–Mn": 3.0}, "lowest_mixture_of_other_formulas": [{"formula": "MnO2", "space_group": "P4_2/mnm", "share_of_atoms": 0.667, "formation_energy_eV_per_atom": -1.836, "structure_is_from": "the Materials Project"}, {"formula": "IrO2", "space_group": "P4_2/mnm", "share_of_atoms": 0.333, "formation_energy_eV_per_atom": -1.048, "structure_is_from": "the Materials Project"}], "energy_above_that_mixture_meV_per_atom": 74}, "notes_on_the_results": {"notes": ["The values with spin–orbit coupling rest on a further run, with no atom moved and the spins started along c. All the others leave it out. The states vary steeply with energy near the Fermi level, so their average can be far from the density at that level itself.", "The states at the Fermi level are averaged over about 0.1 eV. Its bands overlap so little that this average may be what gives it most of them, so they and the Sommerfeld coefficient are only rough.", "Through its 6 O, Mn shares edges with 1 Mn and 2 Ir, and corners with 4 Mn (Mn–O–Mn 132°) and 2 Ir. Through its 6 O, Ir shares edges with 4 Mn, and corners with 4 Mn.", "The gap depends on the magnetic order: on the k-points of the final runs in r²SCAN+U, an order with opposed spins at +10.8 meV per Mn or Ir atom has a gap of about 0.5 eV, where the given order has none.", "Occupations of the d shells' natural orbitals, out of 1 for each spin, with U = 1.7 eV on Mn: Mn, majority 0.99 × 3, 0.63, 0.52 and minority 0.28, 0.27, 0.12, 0.09 × 2.", "The electrons with a U may settle in several states, and this is the lowest that a search found in this cell.", "It has no gap, as the valence and conduction bands overlap, by at least 0.03 eV.", "With spin–orbit coupling it has no gap, as the valence and conduction bands, of both spins together, touch. Without it there is none, as they overlap by at least 0.03 eV.", "The crystal comes out as a metal with its U, which suits insulators: a U favours moments, and an order of charges or orbitals that would open a gap can be missed.", "That build's U acts on slightly different orbitals, and its runs started from the ground state's moments, but not from its filling of the orbitals. Of the runs with and without the coupling, the DFT code warned, as it usually does for a metal with a U, that a state with another order of spins, orbitals or charges may be lower and have a gap.", "With spin–orbit coupling, Ir's spin density can point many ways within each atom, and r²SCAN has no unique form for that. The run with it takes the locally collinear form, which follows the spin's direction at each point. The gap and Ir's spin can depend strongly on that choice, and on the code. The projected form, which is the DFT code's default and takes only the spin along one axis, tends to give narrower gaps, and the multicollinear form wider ones. None is known to be the most accurate. We haven't tested this form's energies or densities of states against another code."]}, "run_times": {"relaxation_and_ground_state": ["The learned potential PET-OMat, first guess at the structure, which DFT may not use (18 atoms): 10 s on 4 vCPUs (AMD EPYC).", "r²SCAN+U single point (18 atoms, 48 k-points, spin-polarised): 66 s on 4 vCPUs (Intel Xeon).", "r²SCAN+U search for the lowest filling of the orbitals, 2 runs (18 atoms, 18 k-points, spin-polarised, light settings): 19 to 22 s each on 4 vCPUs (Intel Xeon).", "r²SCAN+U single point, 7 runs (18 atoms): from 13 s (36 k-points, spin-polarised, light settings) to 51 s (144 k-points, spin-polarised, light settings) on 4 vCPUs (Intel Xeon), summing to 3.0 min.", "r²SCAN+U single point, 18 runs (spin-polarised): from 6 s (18 atoms, 168 k-points, light settings) to 55 s (36 atoms, 72 k-points, light settings) on 16 vCPUs, summing to 6.9 min.", "r²SCAN+U relaxation, 3 runs (spin-polarised): from 28 s (18 atoms, 108 k-points, 6 steps) to 41 s (18 atoms, 180 k-points, 8 steps) on 16 vCPUs (Intel Xeon), summing to 1.8 min.", "r²SCAN+U single point with band energies, 5 runs (18 atoms, 550 k-points, spin-polarised): from 12 s (bands at 11 k-points) to 62 s (bands at 354 k-points) on 16 vCPUs, summing to 3.5 min.", "r²SCAN+U single point with band energies (18 atoms, 108 k-points, bands at 22 k-points, with the density of states on a finer mesh, spin-polarised): 6.9 min on 4 vCPUs (Intel Xeon).", "r²SCAN+U+SOC single point with band energies (18 atoms, 108 k-points, bands at 22 k-points, with a search for the band edges over many further k-points, with the density of states on a finer mesh): 23 min on 4 vCPUs (Intel Xeon).", "Together these used 5.6 vCPU-hours."]}}